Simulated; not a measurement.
{"formula": "Cu3MgMn4O12", "space_group": "Im-3", "property": "Bader charges", "method": {"name": "r²SCAN+U (U = 3 eV on Cu and 1.7 eV on Mn), with Bader's analysis of the density", "program": "our DFT code", "known_error": "In our tests on over 100 crystals, our DFT code's and VASP's mean charges of an element differed by 0.01 e in the median, and by about 0.3 e at most, in perchlorates, where our DFT code's match a calculation with all the electrons."}, "notes": ["A Bader charge is not an oxidation state: in a salt it's usually smaller, and in an alloy it also counts how the atoms share the space.", "Our own script averages the atoms' charges, and gives any maximum of the density on a bond between two like atoms of a non-metal or metalloid to those atoms.", "The remaining notes are on the crystal's structure and ground state.", "In our tests on ten oxides and oxychlorides of divalent Cu, the gap in r²SCAN with a U missed measured ones by 0.4 eV on average, and was from 1.0 too narrow to 0.4 too wide.", "r²SCAN+U can choose the wrong magnetic order, or give one to a crystal that really has none.", "Where Cu is beyond divalent, the gap and the moments can be false: r²SCAN with a U gave both to LaCuO₃, whose films are paramagnetic metals (Wang et al., arXiv:2504.07369, 2025)."], "structure": {"cell": {"a": 7.165}, "sites": [["Cu", "6b", 0, 0.5, 0.5], ["Mg", "2a", 0, 0, 0], ["Mn", "8c", 0.25, 0.25, 0.25], ["O", "24g", 0, 0.1799, 0.2982]], "relaxed_in": "r²SCAN+U (U = 3 eV on Cu and 1.7 eV on Mn)", "starting_structure": "a calculated one from the Alexandria database"}, "values": {"mean_charges_e": {"Cu": 1.23, "Mg": 1.8, "Mn": 2.03, "O": -1.13}, "mean_basin_volumes_Å3": {"Cu": 9.0, "Mg": 5.4, "Mn": 6.5, "O": 10.5}}, "ground_state": {"method": "r²SCAN+U", "program": "our DFT code", "energy_above_hull_meV_per_atom": 63, "magnetic_order": "ferrimagnetic"}, "run_times": {"this_property": ["Our DFT code, r²SCAN+U single point with Bader charges (20 atoms, 6×6×6 k-mesh, spin-polarised): 2.8 min on 4 vCPUs (Intel Xeon)."]}}